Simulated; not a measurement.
{"formula": "SrLaAuSeS2", "space_group": "Cmcm", "property": "spin–orbit splittings at the band edges", "method": {"name": "r²SCAN with spin–orbit coupling", "program": "dft", "known_error": "In our tests on 11 semiconductors with no atom heavier than tellurium, r²SCAN's split-off energies were typically 5% under the measured ones (in Carrier and Wei, arXiv:cond-mat/0403409), while its gaps are usually too narrow, and its spin splittings have had only one test against measurement (Sakano et al., arXiv:1205.3005)."}, "notes": ["The bands, and so the gap, were made self-consistent with spin–orbit coupling, with no atom moved.", "The crystal has an inversion, which with time reversal keeps every level twofold, so no band's spins are split.", "The remaining notes are on the crystal's structure and ground state.", "The gap in r²SCAN+rVV10 is typically 20 to 30% too narrow, by our tests."], "structure": {"cell": {"a": 4.129, "b": 13.545, "c": 10.956}, "sites": [["Sr", "4c", 0, 0.2349, 0.25], ["La", "4a", 0, 0, 0], ["Au", "4c", 0, 0.5293, 0.25], ["Se", "4c", 0, 0.9037, 0.25], ["S", "8f", 0, 0.3589, 0.57]], "relaxed_in": "r²SCAN+rVV10", "starting_structure": "a calculated one from the Open Quantum Materials Database"}, "values": {"r²SCAN_gap_without_the_coupling_eV": 1.95, "r²SCAN_gap_with_the_coupling_eV": 1.91, "valence_top_at": "Γ", "conduction_bottom_at": "Γ", "valence_spin_splitting_meV": 0, "valence_spin_splitting_coefficient_α_eV_Å": 0, "conduction_spin_splitting_meV": 0, "conduction_spin_splitting_coefficient_α_eV_Å": 0}, "ground_state": {"method": "r²SCAN+rVV10", "program": "dft", "energy_above_hull_meV_per_atom": 104, "magnetic_order": "none"}, "notes_on_the_results": {"notes": ["Without the coupling, the valence edge at Γ has three levels within 237 meV. With it, the second pair of levels there lies 27 meV lower than the first, and the third 242 meV lower. The closest fit to one threefold level has a split-off energy of 21 meV. That doesn't count as a value, since unrelated levels can fit so small an energy by chance.", "Without the coupling, the conduction edge isn't a threefold level that lies clear of the other bands, so it gets no split-off energy."]}, "run_times": {"this_property": ["r²SCAN single point, 2 runs (12 atoms): 12 s (48 k-points) and 19 s (144 k-points) on 4 vCPUs (AMD EPYC).", "r²SCAN single point with band energies, 2 runs (12 atoms, 48 k-points): 14 s (bands at 4 k-points) and 24 s (bands at 52 k-points) on 4 vCPUs (AMD EPYC).", "r²SCAN+SOC single point with band energies (12 atoms, 48 k-points, with a search for the band edges over many further k-points): 18 s on 16 vCPUs (AMD EPYC).", "Together these used 9.4 vCPU-minutes."]}}